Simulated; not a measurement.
{"material": "amorphous SiO₂/largely crystalline HfO₂ with an oxide layer of W, at 10.9×10¹⁴ cations/cm²", "family": "thinner and thicker dipole layers between amorphous silica and largely crystalline hafnia", "design": {"dopant": "W", "codopant": null, "share": 50, "cations": 12}, "added_cations_1e14_per_cm2": {"W": 10.88}, "method": "Learned potentials made this structure. NEP89 quenched the two films, and PET-MAD relaxed them, and then, with every mass set to 25 u, melted the middle of the stack at 5000 K, held it at 3200 K for 4.5 ps, cooled it to 1400 K in 9 ps and then to 100 K, and relaxed it. r²SCAN at 500 eV (PAW, Γ point, dipole correction) then relaxed it for up to 12 steps, towards 0.12 eV/Å. Atoms tagged 0 stayed where the potentials put them, and those tagged 2 moved as one body. The undoped stacks' and crystalline oxides' values were calculated beforehand in the DFT code, with the same PAW files. A threshold shift is the vacuum step of a blank, which is the same stack with a layer of HfO₂, less this stack's. Each film's order is measured by the strongest Bragg peak of its outermost 12 cations, which is 1 in a perfect crystal. With only that many atoms, even a glass has a sizeable peak by chance. They are mostly atoms that are held during the melt, so either film can be less ordered nearer the layer. A cell counts only if a chain of bonds to oxygen joins the silica to the hafnia. By our own rule, a bond is within 1.25 times the sum of two covalent radii, or 3.1 Å for Ag, Cd, Hg, Tl, Pb, Bi and Po. This test wasn't applied to the blank's cells, or to those of the check against measurements. The blank's layer has as many cations as this one. What HSE06 adds to the blank is taken from a blank with eight.", "check_against_measurements": "At this dose the method failed its check. With La, Al and Y, mean shifts from the blank were 0.37 V off, where predicting no shift gives 0.29, though the three came out in the measured order. From the stack with no layer, which wasn't the check's zero, they were 0.20 V off. The measured values were interpolated or scaled from other doses, and the other elements and quantities are unchecked at this one. No measured shift was compared for W.", "limits": "There is no silicon channel, gate metal or fixed charge, and the layer was put at the interface by hand. The potentials have no explicit long-range electrostatics. PET-MAD's energies favour large dipoles more than r²SCAN's do, so it probably exaggerates differences between layers. The slab's free faces can set its gap. The melt's height is fixed by an assumed volume for each oxide, which the added thickness mostly repeats.", "zero_of_the_shifts": "The blank only adds HfO₂ to HfO₂, which should shift nothing, yet its vacuum step lies 0.41 ± 0.05 V from that of the stack with no layer, for an unknown cause. So the zero of these shifts is unsure by about that much, and those from the blank were mostly more negative than the measured ones. This layer's mean shift is negative from the blank and positive from the stack with no layer, so the calculation doesn't show which way it moves a threshold.", "threshold_shift_of_all_cells_V": {"mean": -0.392, "standard_error": 0.086, "cells": 108, "mean_from_the_stack_with_no_layer": 0.01}, "r2SCAN": {"vacuum_step_hafnia_less_silica_eV": -0.51, "slab_gap_eV": 2.828, "highest_filled_state_shares": {"O": 0.96, "Si": 0.0, "Hf": 0.04, "W": 0.0}, "lowest_empty_state_shares": {"O": 0.42, "Si": 0.0, "Hf": 0.01, "W": 0.57}, "threshold_shift_V": -0.546, "largest_force_left_eV_per_angstrom": 0.082, "dopants": {"W": {"effective_coordination_number": 4.12, "oxygen_bond_angstrom": 1.807, "share_of_its_oxygens_on_Si": 0.09, "share_of_its_oxygens_on_Hf": 0.57}}, "strongest_Bragg_peak_of_the_outermost": {"Hf": 1.0, "Si": 0.59}, "fewest_bonds_to_cut_to_part_the_films": 5, "Si_O_Si_bridges": 44, "oxygens_on_one_Si": 8, "O_O_bonds": 0}, "structure_from_the_learned_potentials": {"cell_angstrom": [10.5, 10.5, 33.0], "elements": "O Si O O Si O O O Si O O O Si Si O O Si O O Si Si Si O O O O O O O Si Si O O Si O Si Si O Si O O O O O O O Si O O Si O Si O Si O Si O O O Si O O O Si O O Si Si O O O O O O Hf O O Hf O Hf O Hf O O Hf O O O O O O Hf O O Hf Hf O O Hf O Hf O O O O O O Hf Hf Hf O Hf O Hf Hf O Hf O O O O Hf O O O Hf Hf O O Hf O O O Hf O O Hf O O O Hf O O O O O O O O O O O W W O O O O W W O O O O O O W W O O O O W O O W O O O O O O O W W O O W O O W O", "tags": "111010011110011110000000011011011100110100001000111110100110100100001011222122221211212122112121111122112111112221121122112212211222121112221221111111111111111111111111111111111111111111111111", "positions_angstrom": [[7.745, 7.525, 10.413], [8.57, 9.665, 12.021], [5.929, 6.13, 9.311], [5.727, 4.44, 7.462], [2.488, 6.902, 12.328], [9.86, 3.636, 6.062], [4.069, 10.345, 7.801], [4.73, 10.396, 11.554], [9.342, 0.839, 14.551], [6.908, 3.876, 9.839], [4.302, 8.073, 10.108], [3.89, 1.062, 5.458], [5.192, 7.603, 6.246], [6.09, 0.593, 10.955], [0.585, 4.802, 10.02], [3.219, 5.728, 9.235], [1.607, 5.961, 9.47], [2.062, 2.992, 5.811], [9.553, 6.292, 6.22], [6.739, 4.906, 8.619], [4.602, 10.347, 6.255], [10.162, 10.208, 6.688], [0.714, 2.523, 7.998], [4.682, 3.587, 5.374], [3.867, 2.398, 7.717], [5.571, 3.821, 13.257], [9.512, 10.159, 15.601], [0.279, 1.008, 5.891], [8.823, 2.095, 9.338], [8.512, 8.64, 9.505], [3.622, 2.554, 6.097], [8.479, 8.231, 12.802], [10.002, 7.651, 20.749], [3.729, 9.151, 11.21], [6.201, 0.14, 6.423], [4.479, 6.776, 9.09], [8.196, 6.948, 11.844], [0.631, 1.417, 10.4], [4.22, 1.172, 8.743], [3.194, 1.541, 9.916], [7.399, 4.626, 5.486], [4.439, 8.884, 5.548], [8.222, 4.952, 7.933], [5.248, 6.187, 5.451], [5.686, 1.012, 9.428], [1.017, 6.368, 7.927], [5.783, 4.693, 5.869], [9.318, 7.638, 8.556], [9.498, 6.025, 11.803], [10.27, 4.628, 11.454], [2.253, 1.659, 12.426], [2.094, 1.002, 10.966], [9.082, 0.295, 13.03], [8.778, 4.847, 6.386], [3.655, 5.706, 12.486], [7.301, 9.563, 6.926], [8.658, 9.953, 6.147], [0.791, 4.197, 12.603], [1.486, 6.797, 13.574], [10.303, 7.266, 7.311], [6.972, 1.893, 11.417], [10.142, 0.188, 8.242], [4.367, 7.405, 7.616], [7.942, 2.83, 10.497], [7.586, 9.566, 8.528], [0.325, 8.695, 6.658], [10.347, 1.604, 9.009], [0.586, 2.57, 6.383], [9.052, 3.557, 11.409], [6.732, 8.081, 6.523], [9.411, 9.463, 10.619], [1.728, 6.881, 10.878], [8.712, 9.326, 25.612], [5.213, 6.604, 25.811], [1.714, 8.078, 27.197], [1.771, 3.823, 17.854], [3.455, 1.682, 27.62], [10.46, 0.241, 26.09], [5.206, 4.074, 25.614], [10.46, 5.49, 26.097], [8.23, 9.828, 21.707], [5.215, 8.077, 27.201], [1.521, 1.808, 21.567], [10.477, 5.123, 23.934], [6.961, 0.24, 26.098], [3.732, 8.178, 23.665], [6.959, 1.679, 27.626], [3.98, 0.945, 20.214], [10.463, 9.373, 27.564], [1.711, 6.603, 25.809], [6.42, 7.787, 23.336], [3.993, 9.278, 20.38], [1.71, 1.354, 25.805], [10.495, 10.468, 23.855], [8.707, 2.826, 27.202], [1.663, 9.205, 23.495], [10.242, 2.856, 19.186], [5.087, 9.98, 22.055], [1.576, 2.854, 13.854], [1.701, 4.607, 22.128], [1.707, 2.825, 27.198], [6.966, 9.373, 27.574], [9.278, 1.705, 21.355], [2.825, 2.429, 15.48], [3.462, 6.933, 27.62], [10.32, 10.195, 20.185], [3.385, 0.132, 24.032], [5.418, 3.793, 23.41], [8.632, 0.821, 23.196], [8.95, 8.512, 16.573], [10.459, 1.678, 27.622], [3.461, 5.49, 26.096], [8.712, 6.604, 25.81], [3.497, 1.138, 22.291], [1.365, 3.406, 23.615], [8.71, 1.356, 25.808], [8.646, 4.104, 23.515], [0.579, 7.641, 23.269], [3.465, 9.376, 27.572], [10.464, 6.931, 27.625], [6.867, 10.484, 24.015], [0.345, 6.151, 22.023], [5.218, 9.324, 25.616], [5.211, 1.352, 25.812], [8.897, 5.099, 21.724], [8.714, 8.077, 27.198], [6.96, 5.489, 26.099], [4.575, 7.27, 20.919], [8.308, 8.974, 18.593], [3.46, 0.24, 26.095], [6.95, 4.122, 27.575], [1.717, 9.325, 25.611], [2.229, 6.88, 21.403], [5.207, 2.828, 27.2], [6.938, 5.057, 24.046], [3.938, 5.37, 23.369], [4.881, 2.817, 19.977], [8.701, 4.076, 25.617], [6.964, 6.93, 27.626], [1.707, 4.074, 25.615], [7.268, 5.176, 20.396], [10.452, 4.122, 27.571], [3.456, 4.125, 27.572], [6.675, 1.041, 17.513], [0.707, 5.525, 19.825], [5.083, 2.386, 21.954], [4.459, 10.319, 16.622], [3.67, 4.493, 20.308], [1.308, 0.974, 18.617], [6.795, 4.063, 16.616], [5.629, 9.478, 19.157], [5.755, 4.939, 21.707], [3.672, 5.825, 21.576], [1.558, 9.866, 17.793], [6.723, 3.334, 19.77], [7.382, 2.557, 23.318], [8.075, 1.802, 15.049], [2.47, 9.788, 21.707], [10.448, 4.636, 18.562], [5.844, 9.697, 17.359], [9.985, 7.306, 15.299], [6.863, 6.121, 12.33], [6.06, 5.733, 18.705], [7.406, 7.325, 20.58], [3.407, 8.232, 12.511], [4.222, 5.041, 16.649], [5.995, 6.1, 16.982], [3.179, 3.566, 16.823], [8.752, 5.071, 18.869], [1.947, 10.215, 16.182], [2.191, 7.25, 16.26], [1.775, 4.634, 15.166], [5.33, 9.046, 23.634], [7.105, 9.922, 11.384], [10.039, 2.541, 23.622], [0.217, 1.412, 20.336], [0.054, 1.884, 14.486], [0.154, 8.753, 17.703], [0.114, 5.504, 16.968], [4.268, 2.684, 17.939], [7.631, 6.715, 16.668], [5.27, 7.736, 17.12], [5.342, 2.123, 15.277], [8.59, 8.641, 20.381], [5.376, 5.498, 13.201], [7.108, 9.275, 16.111], [2.86, 9.005, 18.729], [6.742, 2.319, 16.198], [3.27, 2.759, 23.591], [5.59, 6.096, 14.834], [1.054, 6.361, 15.375], [2.31, 9.878, 10.874]]}, "structure_after_r2SCAN": {"cell_angstrom": [10.5, 10.5, 33.0], "elements": "O Si O O Si O O O Si O O O Si Si O O Si O O Si Si Si O O O O O O O Si Si O O Si O Si Si O Si O O O O O O O Si O O Si O Si O Si O Si O O O Si O O O Si O O Si Si O O O O O O Hf O O Hf O Hf O Hf O O Hf O O O O O O Hf O O Hf Hf O O Hf O Hf O O O O O O Hf Hf Hf O Hf O Hf Hf O Hf O O O O Hf O O O Hf Hf O O Hf O O O Hf O O Hf O O O Hf O O O O O O O O O O O W W O O O O W W O O O O O O W W O O O O W O O W O O O O O O O W W O O W O O W O", "tags": "111010011110011110000000011011011100110100001000111110100110100100001011222122221211212122112121111122112111112221121122112212211222121112221221111111111111111111111111111111111111111111111111", "positions_angstrom": [[7.758, 7.479, 10.402], [8.512, 9.61, 12.032], [5.93, 6.128, 9.306], [5.727, 4.44, 7.462], [2.49, 6.874, 12.243], [9.86, 3.636, 6.062], [4.069, 10.345, 7.801], [4.691, 10.387, 11.532], [9.34, 0.638, 14.589], [6.867, 3.84, 9.811], [4.334, 8.05, 10.122], [3.89, 1.062, 5.458], [5.192, 7.603, 6.246], [6.071, 0.56, 10.955], [0.622, 4.763, 10.007], [3.223, 5.72, 9.213], [1.611, 5.947, 9.448], [2.062, 2.992, 5.811], [9.553, 6.292, 6.22], [6.739, 4.906, 8.619], [4.602, 10.347, 6.255], [10.162, 10.208, 6.688], [0.714, 2.523, 7.998], [4.682, 3.587, 5.374], [3.867, 2.398, 7.717], [5.435, 3.644, 13.01], [9.411, 9.841, 15.498], [0.279, 1.008, 5.891], [8.817, 2.091, 9.302], [8.501, 8.624, 9.508], [3.622, 2.554, 6.097], [8.445, 8.161, 12.79], [9.8, 7.153, 20.399], [3.71, 9.131, 11.184], [6.201, 0.14, 6.423], [4.479, 6.776, 9.09], [8.221, 6.874, 11.822], [0.615, 1.392, 10.396], [4.22, 1.172, 8.743], [3.174, 1.549, 9.886], [7.399, 4.626, 5.486], [4.439, 8.884, 5.548], [8.222, 4.952, 7.933], [5.248, 6.187, 5.451], [5.678, 1.003, 9.43], [1.017, 6.368, 7.927], [5.783, 4.693, 5.869], [9.318, 7.638, 8.556], [9.562, 6.001, 11.778], [10.274, 4.574, 11.42], [2.281, 1.482, 12.374], [2.086, 0.927, 10.894], [8.985, 0.25, 13.039], [8.778, 4.847, 6.386], [3.709, 5.723, 12.2], [7.301, 9.563, 6.926], [8.658, 9.953, 6.147], [0.741, 4.02, 12.559], [1.552, 6.582, 13.497], [10.303, 7.266, 7.311], [6.988, 1.843, 11.394], [10.142, 0.188, 8.242], [4.367, 7.405, 7.616], [7.919, 2.802, 10.461], [7.586, 9.566, 8.528], [0.325, 8.695, 6.658], [10.347, 1.604, 9.009], [0.586, 2.57, 6.383], [9.007, 3.568, 11.354], [6.732, 8.081, 6.523], [9.37, 9.451, 10.635], [1.697, 6.907, 10.813], [8.491, 8.777, 25.252], [4.992, 6.054, 25.452], [1.492, 7.529, 26.837], [1.632, 3.312, 17.579], [3.234, 1.133, 27.261], [10.238, -0.308, 25.731], [4.985, 3.525, 25.255], [10.238, 4.941, 25.738], [8.018, 9.33, 21.388], [4.994, 7.528, 26.842], [1.276, 1.34, 21.273], [10.266, 4.59, 23.572], [6.74, -0.31, 25.738], [3.501, 7.669, 23.284], [6.737, 1.13, 27.266], [3.773, 0.531, 19.876], [10.242, 8.824, 27.204], [1.49, 6.054, 25.45], [6.19, 7.263, 22.95], [3.797, 8.743, 20.062], [1.488, 0.805, 25.445], [10.278, 9.94, 23.494], [8.486, 2.277, 26.842], [1.456, 8.707, 23.133], [10.022, 2.342, 18.826], [4.868, 9.477, 21.706], [1.54, 2.632, 13.773], [1.542, 4.158, 21.811], [1.486, 2.276, 26.839], [6.745, 8.824, 27.215], [9.057, 1.23, 21.021], [3.002, 2.197, 15.174], [3.241, 6.384, 27.261], [10.111, 9.698, 19.91], [3.157, -0.379, 23.672], [5.218, 3.251, 23.068], [8.414, 0.3, 22.87], [8.77, 8.126, 16.311], [10.238, 1.13, 27.262], [3.239, 4.941, 25.736], [8.49, 6.055, 25.45], [3.292, 0.638, 21.92], [1.159, 2.881, 23.24], [8.488, 0.807, 25.449], [8.443, 3.579, 23.169], [0.38, 7.13, 22.936], [3.244, 8.827, 27.213], [10.243, 6.382, 27.266], [6.646, 9.943, 23.663], [0.137, 5.661, 21.688], [4.997, 8.775, 25.256], [4.99, 0.803, 25.452], [8.717, 4.577, 21.374], [8.492, 7.528, 26.839], [6.739, 4.94, 25.74], [4.37, 6.737, 20.562], [8.07, 8.516, 18.294], [3.239, -0.309, 25.735], [6.729, 3.573, 27.216], [1.496, 8.776, 25.252], [1.992, 6.417, 21.005], [4.986, 2.278, 26.841], [6.725, 4.533, 23.669], [3.79, 4.876, 22.961], [4.783, 2.386, 19.752], [8.48, 3.527, 25.258], [6.743, 6.38, 27.267], [1.486, 3.525, 25.256], [7.118, 4.651, 20.054], [10.231, 3.572, 27.212], [3.234, 3.576, 27.213], [6.51, 0.654, 17.355], [0.507, 4.979, 19.504], [4.963, 1.784, 21.676], [4.311, 9.949, 16.39], [3.436, 3.997, 19.937], [1.103, 0.458, 18.313], [6.491, 3.762, 16.305], [5.456, 9.067, 18.913], [5.55, 4.245, 21.256], [3.409, 5.325, 21.203], [1.388, 9.367, 17.477], [6.62, 2.83, 19.342], [7.182, 2.03, 22.989], [8.202, 1.661, 15.233], [2.26, 9.309, 21.336], [10.264, 4.114, 18.224], [5.7, 9.334, 17.122], [9.874, 6.93, 15.054], [6.933, 5.96, 12.269], [5.92, 5.352, 18.462], [7.218, 6.816, 20.293], [3.322, 8.244, 12.486], [4.036, 4.818, 16.498], [5.845, 5.748, 16.753], [3.112, 3.266, 16.611], [8.572, 4.578, 18.496], [1.773, 9.729, 15.861], [1.975, 6.911, 16.234], [1.803, 4.347, 15.011], [5.11, 8.523, 23.276], [7.048, 9.86, 11.388], [9.831, 2.017, 23.283], [-0.006, 0.91, 20.016], [0.121, 1.6, 14.535], [-0.046, 8.281, 17.474], [-0.039, 5.015, 16.636], [4.28, 2.364, 17.625], [7.49, 6.331, 16.381], [5.133, 7.387, 16.898], [5.506, 1.539, 14.879], [8.375, 8.14, 20.073], [5.353, 5.332, 12.972], [6.945, 8.921, 15.839], [2.704, 8.524, 18.4], [6.61, 1.973, 16.076], [3.074, 2.273, 23.216], [5.405, 5.877, 14.622], [0.953, 6.027, 15.22], [2.31, 9.819, 10.716]]}, "notes_on_the_results": {"note": "This is one small cell. Its step scatters from cell to cell by 0.6 to 1.2 V, depending on the layer, so only the mean of many is a prediction. A state's shares are as the DFT code divides it among the atoms, and another division would give other shares. In 25 of the 108 cells in the mean, cutting 3 bonds or fewer would part the two films. The other 83 have a mean shift of −0.36 ± 0.10 V."}, "run_times": ["melt and quench of 2 cells with the learned potential PET-MAD, 64 runs (192 atoms): 2,823 to 6,207 s each on 4 vCPUs (AMD EPYC, Intel Xeon).", "r²SCAN relaxation, 128 runs (192 atoms): 179 to 1,510 s each on 16 vCPUs (AMD EPYC, Intel Xeon).", "HSE06 single point, 4 runs (192 atoms): 663 to 1,367 s each on 16 vCPUs (AMD EPYC, Intel Xeon)."]}